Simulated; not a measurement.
{"formula": "SrMgCu2Ge2", "space_group": "P-3m1", "property": "plasma frequency and Fermi velocity", "method": {"name": "r²SCAN", "program": "The DFT code and BoltzTraP2 26.3.1", "known_error": "In our tests on 28 metals, its plasma frequencies missed the measured ones by 13% in the median and were mostly too high, most of all in the magnets Fe and FeSn, at 1.7 and 2.6 times the measured."}, "notes": ["BoltzTraP2 interpolated the bands from 214 irreducible k-points. The sums over the Fermi surface are at 300 K, without spin–orbit coupling. The plasma frequency is Drude's, unscreened. All electrons are taken to have one mean free path λ, which isn't calculated. Correlations that make electrons heavier are left out."], "values": {"plasma_frequency_eV": 4.7, "rms_fermi_velocity_1e5_m_per_s": 6.38, "resistivity_times_mean_free_path_1e-16_ohm_m2": 14.8, "lowest_plasma_frequency_eV": 4.02, "highest_plasma_frequency_eV": 5.0, "resistivity_times_mean_free_path_along_best_axis_1e-16_ohm_m2": 13.4, "resistivity_times_mean_free_path_along_worst_axis_1e-16_ohm_m2": 18.9}, "structure": {"cell": {"a": 4.234, "c": 7.34}, "sites": [["Sr", "1a", 0, 0, 0], ["Mg", "1b", 0, 0, 0.5], ["Cu", "2d", "1/3", "2/3", 0.3353], ["Ge", "2d", "1/3", "2/3", 0.7095]], "relaxed_in": "r²SCAN", "starting_structure": "a calculated one from the Alexandria database"}, "ground_state": {"method": "r²SCAN", "program": "dft", "energy_above_hull_meV_per_atom": 46, "magnetic_order": "none"}, "notes_on_the_results": {"notes": ["The plasma frequency is 5.00 eV in the ab plane and 4.02 along c, with a root mean square of 4.70. On their own k-mesh, these sums have 0.39 states per eV and atom at the Fermi level.", "The resistivity times λ is 13.4 × 10⁻¹⁶ Ω m² in the ab plane and 18.9 along c, with a harmonic mean of 14.8."]}, "run_times": {"this_property": ["r²SCAN single point with band energies, 2 runs (6 atoms, 450 k-points): 15 s (bands at 94 k-points) and 20 s (bands at 214 k-points) on 4 vCPUs (AMD EPYC).", "r²SCAN single point with band energies (6 atoms, 450 k-points, bands at 320 k-points): 8 s on 16 vCPUs (AMD EPYC).", "BoltzTraP2, band interpolation and Boltzmann transport, 2 runs (6 atoms, 5 bands): 6 s (214 irreducible k-points) and 8 s (94 irreducible k-points) on 4 vCPUs (AMD EPYC).", "Together these used 5.4 vCPU-minutes."]}}